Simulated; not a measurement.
{"material": "amorphous In₆₀Sn₃₅Ga₅ oxide", "nominal_atomic_percent": {"Ga": 1.87, "In": 22.43, "O": 62.62, "Sn": 13.08}, "how_its_cells_were_made": "The learned potential PET-MAD-S 1.6 cooled 6 melts of about 99 atoms (starting temperature 3600 to 3900 K) at 79 to 85 K/ps, with its pressure corrected to DFT's, to 45% of their starting temperature, and then to 300 K in a few ps. VASP, in r²SCAN+rVV10 without spin, then relaxed each glass's atoms and volume at 0 K. Springs kept the hot anions from pairing. So fast a quench leaves more disorder than a real glass has, and the composition may really crystallise or unmix.", "cell": "Number 6 of 6. One cell's values scatter about the glass's.", "atoms_in_the_cell": {"Ga": 2, "In": 22, "O": 62, "Sn": 13}, "structure": {"method": "A learned potential's quench, last relaxed in r²SCAN+rVV10 by our DFT code.", "cubic_cell_side_angstrom": 10.903, "positions_angstrom": {"Ga": [[8.78, 0.53, 4.69], [5.63, 10.79, 8.56]], "In": [[0.47, 7.67, 6.35], [8.28, 3.09, 2.13], [6.85, 8.69, 10.5], [6.51, 9.29, 3.94], [6.21, 0.65, 1.55], [4.16, 8.89, 1.18], [1.17, 7.32, 1.21], [3.53, 0.8, 3.18], [0.29, 2.64, 10.46], [9.91, 8.53, 9.45], [9.18, 7.26, 3.31], [3.04, 1.96, 8.33], [7.78, 8.59, 6.83], [0.5, 4.1, 2.64], [8.35, 2.38, 7.21], [6.29, 3.05, 10.15], [9.19, 5.66, 0.4], [8.43, 0.52, 9.79], [0.48, 5.62, 8.81], [6.47, 5.74, 4.84], [0.92, 1.34, 4.97], [2.62, 4.34, 5.57]], "O": [[2.16, 7.94, 5.17], [4.63, 2.08, 1.74], [7.91, 6.64, 1.81], [5.61, 0.66, 3.79], [8.71, 9.21, 2.99], [4.03, 3.01, 4.32], [4.25, 5.87, 5.66], [2.93, 9.12, 10.38], [10.74, 0.88, 0.75], [8.2, 0.98, 2.68], [9.49, 4.12, 3.67], [5.76, 10.61, 10.45], [5.36, 6.53, 3.22], [8.85, 4.38, 6.77], [0.42, 9.29, 1.34], [9.87, 1.15, 6.21], [6.64, 3.96, 3.22], [0.87, 5.39, 6.68], [10.01, 3.67, 1.01], [1.96, 3.94, 1.02], [4.43, 4.8, 1.1], [7.23, 4.48, 0.54], [6.69, 4.35, 8.59], [8.68, 9.76, 0.1], [4.18, 0.33, 7.57], [9.14, 10.05, 8.12], [4.29, 3.06, 9.75], [3.66, 3.61, 7.17], [5.38, 7.37, 0.25], [9.53, 4.78, 9.34], [6.01, 9.51, 1.94], [6.19, 3.99, 5.95], [7.53, 7.51, 4.76], [2.91, 7.68, 2.29], [2.99, 10.58, 1.59], [4.54, 8.84, 4.68], [4.06, 5.86, 8.87], [9.41, 7.33, 7.53], [1.97, 1.37, 10.06], [10.69, 6.14, 2.18], [0.96, 9.74, 6.59], [7.71, 1.99, 5.25], [2.54, 5.18, 3.55], [0.8, 3.45, 4.92], [1.2, 7.5, 8.31], [6.57, 9.22, 8.39], [1.56, 3.94, 9.28], [8.04, 7.07, 9.83], [2.68, 0.2, 4.92], [2.35, 6.44, 10.58], [7.66, 10.14, 5.45], [10.43, 0.29, 3.81], [1.39, 1.54, 7.12], [3.91, 8.49, 7.52], [6.65, 6.48, 7.07], [1.89, 2.23, 2.97], [0.48, 10.05, 9.44], [9.86, 1.79, 8.9], [10.68, 6.95, 10.52], [7.52, 1.83, 0.36], [6.93, 1.42, 8.51], [10.26, 6.65, 4.92]], "Sn": [[0.01, 0.23, 7.77], [1.55, 10.6, 0.16], [10.26, 4.72, 5.45], [3.44, 3.59, 2.43], [8.14, 5.76, 8.24], [3.1, 9.58, 6.1], [3.56, 7.06, 4.07], [6.08, 5.88, 1.45], [5.96, 2.55, 4.53], [3.17, 4.62, 10.37], [9.77, 10.52, 1.97], [5.12, 5.0, 7.4], [3.04, 7.66, 9.05]]}}, "density": {"method": "The volume that VASP's r²SCAN+rVV10 gave after the learned potential's quench.", "known_error": "It was 4% from the measured density (root mean square) in 45 oxide glasses and dense films.", "g_per_cm3": 6.66}, "thermal_conductivity": {"method": "Calculated by the harmonic theory of Allen and Feldman, in r²SCAN+rVV10 without spin, by our plane-wave PAW DFT code. That relaxed the cell's atoms again at its volume, to 0.003 eV/Å, and found its force constants by perturbation theory, at 500 eV and Γ. They were interpolated to 4×4×4 wavevectors, with the long-ranged forces of the Born charges. A mode's diffusivity sums its couplings to the others by the heat flux, and we gave that sum's delta function a Gaussian's standard deviation of 1 meV, which is four spacings of the lower half of the modes. The modes have Bose–Einstein statistics, and the structure is frozen at every temperature. Anharmonicity, the long free paths of sound waves, any electrons' heat and a film's interfaces are left out.", "known_error": "It usually reads low, and it failed its check on films. For about 55 bulk oxide glasses at room temperature, it gave a median 0.8 of the measured value, and 0.65 to 1.1 for eight in ten. About a quarter of those were measured as diffusivities, which we multiplied by our own heat capacities. For 19 oxide and nitride films the median was 0.8 too, but that range was 0.5 to 1.6, and it predicted the changes between one laboratory's films no better than assuming none. In–Zn and In–Ga–Zn oxides read 0.45 to 0.75, and no oxide of Hf or Zr could be checked. Other temperatures are nearly unchecked, and the cold values can be much lower still, as Si₃N₄'s was at 100 K.", "at_300_k_w_per_m_k": 0.791, "along_x_y_and_z_at_300_k_w_per_m_k": [0.808, 0.737, 0.828], "by_temperature_w_per_m_k": {"100 K": 0.443, "150 K": 0.583, "200 K": 0.679, "250 K": 0.745, "300 K": 0.791, "400 K": 0.846, "500 K": 0.877, "600 K": 0.894}}, "dielectric_response": {"method": "Perturbation theory in r²SCAN+rVV10 by our DFT code, on a shifted 2×2×2 mesh, with the ions' part from the harmonic modes at Γ. One soft mode can dominate that part in a cell.", "known_error": "These weren't themselves checked against measurements. In 356 oxide cells both constants were a median 2% above those of a method in VASP, whose static constant erred by about 25% against measured oxides. That one was 1.6 to 1.8 times too high for five of nine films with much La or Zr, and only 0.4 to 0.6 of the four highest measured constants, those of Nb₂O₅, SrTa₂O₆, LaLuO₃ and a bismuth borate.", "electronic_dielectric_constant": 4.34, "static_dielectric_constant": 16.7, "mean_born_charges_e": {"Ga": 3.0, "In": 3.32, "O": -2.12, "Sn": 4.03}}, "run_times": ["r²SCAN+rVV10 relaxation, perturbation theory with a field and Allen–Feldman sums in our DFT code (99 atoms): 720 s on 16 vCPUs (Intel Xeon)."]}